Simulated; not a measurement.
{"formula": "CrVO4", "space_group": "P2/c", "property": "band gap", "method": {"name": "HSE06, without phonons or spin–orbit coupling", "program": "dft", "known_error": "In our tests on 44 magnetic insulators of 3d metals, HSE06 missed the measured gap, mostly an edge of absorption, by 0.7 eV on average, and was usually too wide."}, "notes": ["Whether the gap is direct is judged in the zone of the magnetic cell, which is twice as large as the crystal's primitive cell and folds its bands.", "The remaining notes are on the crystal's structure and ground state.", "r²SCAN+U can choose the wrong magnetic order, or give one to a crystal that really has none."], "structure": {"cell": {"a": 4.419, "b": 5.454, "c": 4.787, "beta": 89.85}, "sites": [["Cr", "2e", 0, 0.154, 0.25], ["V", "2f", 0.5, 0.6702, 0.25], ["O", "4g", 0.2406, 0.1235, 0.593], ["O", "4g", 0.277, 0.3857, 0.0703]], "relaxed_in": "r²SCAN+U (U = 1 eV on Cr and 1 eV on V)", "starting_structure": "a calculated one from the Alexandria database"}, "values": {"band_gap_eV": 2.17, "gap_type": "indirect", "least_direct_gap_eV": 2.26, "sizes_of_the_largest_moments_within_atomic_spheres_μB": {"Cr": 2.39}}, "measured": ["Measured on CrVO4 (phase II): band gap 2.6 eV.", "Measured on VCrO4 (Cmcm): ordered moment 2.1 μB (powder, for Cr, 4.2 K, low-resolution neutron diffraction)."], "ground_state": {"method": "r²SCAN+U", "program": "dft", "energy_above_hull_meV_per_atom": 46, "band_gap_eV": 1.08, "magnetic_order": "antiferromagnetic"}, "notes_on_the_results": {"notes": ["The remaining notes are on the crystal's structure and ground state.", "The crystal lies 46 meV per atom above another structure of this formula, a measured one (COD 1537316) in space group Cmcm."]}, "run_times": {"this_property": ["HSE06 single point with band energies (24 atoms, 36 k-points, bands at 7 k-points, spin-polarised): 2.5 min on 16 vCPUs (Intel Xeon)."]}}